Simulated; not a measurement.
{"formula": "KNaGa2Cl8", "space_group": "R-3", "property": "refractive index and optical absorption", "method": {"name": "r²SCAN+rVV10 by independent particles, moved to HSE06's gap, without excitons, local fields, phonons or spin–orbit coupling", "program": "dft", "known_error": "In our tests on 54 crystals with direct gaps over 1.2 eV, it missed the refractive index measured below the gap by 3% on average, while Abbe numbers were about a quarter too high, and absorption near the edge was often only half the measured."}, "notes": ["The onsets rest on HSE06's gap, which is too narrow in such halides, and leave out excitons, which lower a real edge and so take back part of that error. In our tests on five, that gap lay from 1.5 eV under the measured edge of absorption to 0.3 above it.", "The remaining notes are on the crystal's structure and ground state.", "The gap of a halide in r²SCAN+rVV10 is typically 25 to 35% too narrow, by our tests."], "values": {"refractive_index_at_long_wavelengths": 1.68, "electronic_permittivity": 2.81, "refractive_index_at_589_nm": 1.7, "refractive_index_at_589_nm_by_polarisation": {"across c": 1.7, "along c": 1.69}, "birefringence_at_long_wavelengths": 0.011, "birefringence_at_589_nm": 0.012, "abbe_number": 45, "onset_of_direct_absorption_at_1_per_μm_eV": 6.07, "onset_above_band_gap_eV": 0.02, "onset_of_direct_absorption_at_10_per_μm_eV": 6.51, "direct_absorption_at_589_nm_per_μm": 0, "efficiency_of_an_ideal_solar_cell_0.5_μm_thick_by_direct_absorption_percent": 0.0}, "structure": {"cell": {"a": 6.355, "c": 26.858}, "sites": [["K", "3a", 0, 0, 0], ["Na", "3b", 0, 0, 0.5], ["Ga", "6c", 0, 0, 0.2523], ["Cl", "6c", 0, 0, 0.3334], ["Cl", "18f", -0.0065, 0.3542, 0.4394]], "relaxed_in": "r²SCAN+rVV10", "starting_structure": "a calculated one from the Alexandria database"}, "ground_state": {"method": "r²SCAN+rVV10", "program": "dft", "energy_above_hull_meV_per_atom": 4, "magnetic_order": "none"}, "notes_on_the_results": {"notes": ["Every transition is moved up by 0.88 eV, which makes the least direct gap 6.05 eV, as in HSE06. That is also its band gap.", "The transition across r²SCAN+rVV10's least direct gap, at Γ, is allowed: its Kane energy 2|p|²/m is 3.13 eV, as a mean over polarisations (4.7 across c and 0.00 along c). That is summed over the 2 transitions within about 0.03 eV of the lowest. Another strong transition lies only 0.13 eV higher, and isn't counted.", "Some polarisation reaches 1 per μm at 6.05 eV, and at 6.17 eV all of them do, a spread of 0.12 eV. By axis, it is first reached at 6.05 eV across c and 6.17 eV along c.", "Up to 13 eV, the mean ε₂, smoothed by 0.1 eV, has peaks of 1.7 at 7.5 eV, 5.5 at 9.5 eV and 4.3 at 11.6 eV."]}, "run_times": {"this_property": ["HSE06 single point with band energies (12 atoms, 25 k-points, bands at 5 k-points): 30 s on 16 vCPUs (Intel Xeon).", "r²SCAN+rVV10 single point with independent-particle optics (12 atoms, 81 k-points, 107 bands, k·p interpolation between the k-points): 31 s on 4 vCPUs (Intel Xeon).", "r²SCAN+rVV10 single point with independent-particle optics (12 atoms, 81 k-points, 1 k-point for the optics, 32 empty bands): 44 s on 4 vCPUs (Intel Xeon).", "Together these used 13 vCPU-minutes."]}}